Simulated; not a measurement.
{"formula": "CrN", "space_group": "Pmmn", "property": "the optical frequencies, with the atoms that move in each", "method": {"name": "lattice dynamics at Γ, starting from the crystal as relaxed in revPBE+D3", "program": "our DFT code", "run_in": "revPBE+D3", "as_run": ["Our DFT code calculated the vibrations at Γ by perturbation theory in revPBE+D3, for the relaxed crystal, in its magnetic order."], "in_general": "The harmonic frequencies at the zone centre of the primitive cell are calculated in the ground state's own method and magnetic order, for a metal or an insulator. They leave out the longitudinal shift, anharmonicity and the rest of the zone, so they can't show that a crystal is stable. Against 15 or more crystals' measurements, r²SCAN's and HSE06's highest frequency was typically 2 or 3% off, more if soft. Our DFT code gives the force constants, or VASP the forces on displaced atoms, from which our own scripts take them. The scripts impose the crystal's symmetry and the acoustic sum rule, and find the modes."}, "notes": ["Our DFT code calculated the vibrations at Γ by perturbation theory in revPBE+D3, for the relaxed crystal, in its magnetic order."], "structure": {"origin_choice": 2, "cell": {"a": 2.971, "b": 4.047, "c": 2.826}, "sites": [["Cr", "2a", 0.25, 0.25, 0.2039], ["N", "2b", 0.25, 0.75, 0.2883]], "relaxed_in": "revPBE+D3", "starting_structure": "a measured one from the Crystallography Open Database"}, "values": {"lowest_optical_vibration_at_Γ_in_cm⁻¹": 218, "highest_vibration_at_Γ_without_the_longitudinal_shift_in_cm⁻¹": 559}, "notes_on_the_results": {"notes": ["Optical vibrations at Γ in cm⁻¹, each with the element that has the largest share of its kinetic energy: 218 (92% Cr), 225 (98% Cr), 234 (79% N), 258 (96% Cr), 376 (79% N), 392 (98% N), 455 (79% N), 488 (92% N), 559 (96% N).", "Each element's frequency in cm⁻¹, if one of its atoms moved in every primitive cell, all in step, with the other atoms held, as a root mean square over sites and directions: Cr 215 and N 407. That leaves out the forces between an atom and its own copies, the nearest 2.8 Å away, so an atom that moved alone could be far faster. The root mean square of all the frequencies at Γ, with the three acoustic ones as zero, is 326 cm⁻¹."]}, "run_times": {"this_calculation": ["Our DFT code, revPBE+D3 DFPT Γ-point phonons with their ground state (8 atoms, 1,296 k-points, spin-polarised): 8.2 min on 16 vCPUs (Intel Xeon)."]}}